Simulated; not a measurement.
{"reaction": "SiMe3(OSiH3) → SiMe3 + OSiH3", "what": "Loss of OSiH3 from trimethyl(siloxy)silane as a radical, in the gas", "ligands": {"Me": "methyl", "OSiH3": "siloxo"}, "about": "Each species is calculated as one uncharged molecule in vacuum, in its lowest form found, whatever its form in a real solid, liquid or vapour. Molecules are chosen to fill series, and some have never been made.", "series": ["Loss of OSiH3 from MMe3(OSiH3) as a radical, in the gas", "Loss of X from SiMe3X as a radical, in the gas", "Loss of OSiH3 from Si(OSiH3)Z3 as a radical, in the gas"], "method": {"program": "The DFT code, in Gaussian basis sets, with all electrons and scalar relativity (X2C).", "structures": "Shapes, conformers and spins were searched with the learned potential OrbMol-v2. The lowest few of each spin were then relaxed in PBE0-D3(BJ), which also gave the harmonic vibrations. That used x2c-TZVPPall on C and H, and the energies' basis on other atoms.", "energies": "Single points on those structures, each with a search for lower electronic states, in x2c-TZVPPall (quadruple zeta from K on) with added diffuse functions, and with no counterpoise correction. Open shells are unrestricted, and so is a singlet where that lowers it. Each species has the spin that is lowest in ωB97M-V, which is the main method. ωB97M(2) is a double hybrid.", "CCSD(T)": "On restricted Hartree–Fock orbitals, in x2c-TZVPPall, plus MP2's change on going to x2c-QZVPPall with added diffuse functions. Hf to Hg instead have cc-pwCVTZ-PP and cc-pwCVQZ-PP, with core potentials. The valence is correlated, with any shells just under it, and the rest is frozen. It isn't extrapolated to a complete basis.", "thermal_terms": "An ideal gas at 1 bar, of rigid rotors with PBE0-D3(BJ)'s unscaled harmonic vibrations. The entropy of modes under about 100 cm⁻¹ is damped by Grimme's formula. Only one conformer counts, so entropies and free energies of floppy molecules are rough. All the methods share these terms, and the spin–orbit shift.", "charges_and_bond_orders": "Intrinsic charges and spin populations come from the DFT code's own form of intrinsic atomic orbitals, and bond orders are Wiberg–Mayer indices in similar orbitals.", "spin_orbit_coupling": "Only degenerate radicals' first-order lowering is counted, from their PBE0 orbitals, or for a free atom from the DFT code's built-in PBE atom."}, "check_against_measurements": "This reaction counts as unchecked, as the check had too few cases like it. On 36 measured main-group bond enthalpies (nearly all to H, halogens or alkyls, and none of them to Ga or In), ωB97M-V is off by a mean of 10 kJ/mol (3.1%), and passes the marks that were set beforehand.", "check_of_the_search": "Of 139 random reactions that were searched again, with 2.5 times the effort and other random starts, 0 of 263 species and 2 of 32 saddles came out over 4 kJ/mol lower. The largest fall in a barrier was 41 kJ/mol (13%). The reaction enthalpies moved by a mean of 0.1 kJ/mol (0.04%). That leaves out 1 whose repeat hadn't ended.", "products_less_reactants": {"enthalpy_at_298_K_kJ_per_mol": {"ωB97M-V": 572.3, "PBE0-D3(BJ)": 541.2, "r²SCAN-D4": 537.1, "ωB97M(2)": 573.5, "CCSD(T)": 574.6}, "agreement": "The 5 values agree on its sign. They span 37 kJ/mol, or 7% of ωB97M-V's.", "its_parts_kJ_per_mol": {"ωB97M-V electronic energy": 585.3, "spin–orbit shift": -0.7, "PBE0-D3(BJ) zero-point energy": -14.0, "heating to 298 K": 1.8}, "PBE0-D3(BJ)_entropy_at_298_K_J_per_mol_K": 163, "ωB97M-V_Gibbs_energy_at_1_bar_kJ_per_mol": {"298 K": 524, "500 K": 488, "700 K": 453}, "D3(BJ)_dispersion's_part_of_PBE0's_value_kJ_per_mol": 10.2}, "the_broken_bond_in_PBE0-D3(BJ)": {"ligand": "OSiH3", "distances_Å": {"Si–O": 1.653}, "bond_order": 0.76, "relaxed_force_constant_N_per_m": 424, "ligand's_intrinsic_charge_e": -0.48, "ligand's_Bader_charge_e": -0.85, "electronic_energy_to_part_the_unrelaxed_fragments_kJ_per_mol": 558, "their_relaxation_afterwards_kJ_per_mol": {"the rest": -1, "the ligand": -5}}, "ceilings_on_the_rate": {"method": "A rough ceiling, as no path was searched: the equilibrium constant, times the rate at which the two products would rejoin if every collision of hard spheres 5 Å across did so, and at most kT/h. A barrier to rejoining, a change of spin or the need to line up makes the real rate lower, perhaps by powers of ten. It's the forward rate alone, in the high-pressure limit, so a small molecule at a reactor's pressure can be far slower, and a surface far faster. The rates aren't checked against measurements, and an error of 10 kJ/mol changes one 8-fold at 300 °C. The methods share their entropies, whose error can be tenfold too, and isn't in the spread.", "200 °C": {"log10_of_the_rate_per_s": {"ωB97M-V": -44.6, "PBE0-D3(BJ)": -41.1, "r²SCAN-D4": -40.7, "ωB97M(2)": -44.7, "CCSD(T)": -44.8}, "spread_across_methods_in_powers_of_ten": 4.1, "in_ωB97M-V": {"set_by": "the products' parting", "ΔH_kJ_per_mol": 571, "log10_of_the_prefactor_of_exp(−ΔH/RT)_per_s": 18.5}}, "300 °C": {"log10_of_the_rate_per_s": {"ωB97M-V": -33.5, "PBE0-D3(BJ)": -30.7, "r²SCAN-D4": -30.3, "ωB97M(2)": -33.6, "CCSD(T)": -33.7}, "spread_across_methods_in_powers_of_ten": 3.4, "in_ωB97M-V": {"set_by": "the products' parting", "ΔH_kJ_per_mol": 570, "log10_of_the_prefactor_of_exp(−ΔH/RT)_per_s": 18.5}}, "400 °C": {"log10_of_the_rate_per_s": {"ωB97M-V": -25.7, "PBE0-D3(BJ)": -23.3, "r²SCAN-D4": -23.0, "ωB97M(2)": -25.8, "CCSD(T)": -25.9}, "spread_across_methods_in_powers_of_ten": 2.9, "in_ωB97M-V": {"set_by": "the products' parting", "ΔH_kJ_per_mol": 569, "log10_of_the_prefactor_of_exp(−ΔH/RT)_per_s": 18.4}}}, "species": [{"species": "SiMe3(OSiH3)", "name": "trimethyl(siloxy)silane", "formula": "C3H12OSi2", "spin": "singlet", "starts_relaxed": {"by the learned potential": 24, "by DFT, until clearly higher": 3}, "in_PBE0-D3(BJ)": {"bonds_to_the_centre": [{"ligand": "Me", "count": 3, "distances_Å": {"Si–C": 1.861}, "bond_order": 0.87, "relaxed_force_constant_N_per_m": 296, "ligand's_intrinsic_charge_e": -0.3}, {"ligand": "OSiH3", "count": 1, "distances_Å": {"Si–O": 1.653}, "bond_order": 0.76, "relaxed_force_constant_N_per_m": 424, "ligand's_intrinsic_charge_e": -0.48}], "angles_degrees": {"C–Si–C": [110, 111], "C–Si–O": [107, 109]}, "centre's_charge_e": {"intrinsic": 1.4, "Bader": 2.97}, "dipole_moment_D": 1.06, "highest_filled_level_eV": -8.12, "orbital_gap_eV": 7.81, "zero_point_energy_kJ_per_mol": 368.9, "entropy_at_298_K_J_per_mol_K": 426, "strongest_harmonic_infrared_bands_[cm⁻¹,km/mol]": [[864, 397], [955, 137], [985, 297], [1091, 462], [2202, 234]], "atoms_Å": "Si 0.000 0.000 0.000; C 1.074 -0.865 -1.250; H 2.132 -0.721 -1.021; H 0.891 -0.477 -2.254; H 0.874 -1.939 -1.261; C 0.348 -0.622 1.725; H 1.397 -0.474 1.990; H -0.262 -0.100 2.465; H 0.129 -1.689 1.806; C -1.807 -0.210 -0.414; H -2.441 0.321 0.299; H -2.093 -1.265 -0.392; H -2.027 0.176 -1.411; Si 0.070 3.044 0.625; O 0.378 1.607 -0.074; H 0.435 3.017 2.068; H -1.373 3.387 0.516; H 0.871 4.087 -0.059"}}, {"species": "SiMe3", "name": "trimethylsilicon", "formula": "C3H9Si", "spin": "doublet", "⟨S²⟩_in_ωB97M-V": 0.751, "starts_relaxed": {"by the learned potential": 16, "by DFT, until clearly higher": 1}, "in_PBE0-D3(BJ)": {"bonds_to_the_centre": [{"ligand": "Me", "count": 3, "distances_Å": {"Si–C": 1.879}, "bond_order": 0.93, "relaxed_force_constant_N_per_m": 273, "ligand's_intrinsic_charge_e": -0.28}], "angles_degrees": {"C–Si–C": [110]}, "centre's_charge_e": {"intrinsic": 0.85, "Bader": 2.1}, "centre's_intrinsic_spin_population": 0.89, "dipole_moment_D": 0.73, "highest_filled_level_eV": -5.2, "orbital_gap_eV": 3.71, "zero_point_energy_kJ_per_mol": 287.4, "entropy_at_298_K_J_per_mol_K": 337, "strongest_harmonic_infrared_bands_[cm⁻¹,km/mol]": [[725, 30], [860, 192], [1261, 46], [3029, 30], [3112, 22]], "atoms_Å": "Si 0.000 0.000 0.000; C 0.054 0.152 1.872; H -0.564 -0.611 2.349; H 1.072 0.048 2.250; H -0.323 1.133 2.182; C 1.090 1.308 -0.794; H 0.731 2.309 -0.529; H 1.080 1.225 -1.882; H 2.124 1.222 -0.457; C -1.767 0.159 -0.618; H -2.412 -0.603 -0.177; H -2.173 1.140 -0.350; H -1.819 0.059 -1.704"}}, {"species": "OSiH3", "name": "siloxyl radical", "formula": "H3OSi", "smiles": "[O][SiH3]", "spin": "doublet", "⟨S²⟩_in_ωB97M-V": 0.754}], "run_times": ["search over shapes, conformers and spins, with the learned potential OrbMol-v2, 3 runs (5 to 18 atoms): 13 to 51 s each on 4 vCPUs (AMD EPYC).", "PBE0-D3(BJ) relaxations and vibrations, in the DFT code (18 atoms): 127 s on 8 vCPUs (AMD EPYC).", "single points in four functionals, with PBE0's charges and bond orders, in the DFT code (18 atoms): 64 s on 8 vCPUs (AMD EPYC).", "PBE0-D3(BJ) relaxations and vibrations, in the DFT code, 2 runs (5 to 13 atoms): 30 to 57 s each on 4 vCPUs (AMD EPYC).", "single points in four functionals, with PBE0's charges and bond orders, in the DFT code, 2 runs (5 to 13 atoms): 24 to 47 s each on 4 vCPUs (AMD EPYC).", "CCSD(T) in a triple-zeta basis, and MP2 in a quadruple-zeta one, in the DFT code, 2 runs (13 to 18 atoms): 43 to 122 s each on 16 vCPUs (AMD EPYC, Intel Xeon).", "CCSD(T) in a triple-zeta basis, and MP2 in a quadruple-zeta one, in the DFT code (5 atoms): 19 s on 4 vCPUs (AMD EPYC).", "PBE0-D3(BJ) single points of the two unrelaxed fragments, in the DFT code (13 atoms): 10 s on 4 vCPUs (AMD EPYC)."]}